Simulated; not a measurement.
{"formula": "CuInTiTe3", "space_group": "P2_1/m", "property": "optical response and colour of a metal", "method": {"name": "r²SCAN+rVV10", "program": "dft", "known_error": "In our tests on 21 metals, its reflectance near 633 nm missed the measured one by 4 percentage points in the median, but by 19 to 28 in copper, TiN and AuAl₂, and in an earlier test by 38 in VN."}, "notes": ["The spectrum is that of independent particles, without local fields or spin–orbit coupling. The free electrons' damping isn't calculated, but taken as 0.1 eV. The transitions between bands are smeared by 0.1 eV, and their lifetimes, which would smooth peaks and dips, are left out.", "A reflectance is a flat surface's at normal incidence, and the colour is that of its mirror reflection in daylight. They and ε are means over polarisations. The film is free-standing and has that mean ε, and the sunlight is AM1.5G. The sphere is far smaller than the wavelength, and a value for a range is a mean over photon energy.", "The remaining notes are on the crystal's structure and ground state.", "r²SCAN+rVV10 puts Cu's and Ag's filled d levels too high, so such a compound's gap is typically 0.6 to 1.1 eV too narrow, and can close."], "caution": "Some of these results are doubtful; see the notes after them.", "structure": {"cell": {"a": 8.587, "b": 3.961, "c": 9.825, "beta": 110.27}, "sites": [["Cu", "2e", 0.0784, 0.25, 0.0951], ["In", "2e", 0.2475, 0.25, 0.7603], ["Ti", "2e", 0.7061, 0.25, 0.6751], ["Te", "2e", 0.0842, 0.25, 0.3597], ["Te", "2e", 0.5433, 0.25, 0.3675], ["Te", "2e", 0.7521, 0.25, 0.9599]], "relaxed_in": "r²SCAN+rVV10", "starting_structure": "a calculated one from the Open Quantum Materials Database"}, "values": {"unscreened_plasma_energy_of_free_electrons_eV": null, "polarisation_of_plasmon_and_onset": "none, as they are those of the mean ε", "lowest_plasmon_eV": null, "interband_onset_eV": null, "reflectance_percent": {"450 nm": 42, "550 nm": 46, "633 nm": 49, "650 nm": 49}, "permittivity_at_633_nm": {"ε1": 8.7, "ε2": 20}, "interband_ε2": {"0.5 eV": 13, "0.75 eV": 16, "1 eV": 12, "1.25 eV": 14, "1.5 eV": 18, "2 eV": 20, "3 eV": 14, "5 eV": 8.7}, "colour_CIELAB": {"L*": 74, "a*": 2, "b*": 5, "C*": 5}, "sunlight_absorbed_by_an_opaque_piece_percent": 54, "daylight_through_a_10_nm_film_percent": 28, "width_of_hyperbolic_range_eV": 0.0, "absorption_of_a_small_sphere_in_water_um2_per_um3": {"400 to 700 nm": 13, "700 to 1350 nm": 3.4}, "mean_interband_ε2_from_800_to_2500_nm": 15}, "ground_state": {"method": "r²SCAN+rVV10", "program": "dft", "energy_above_hull_meV_per_atom": 67, "magnetic_order": "none"}, "notes_on_the_results": {"notes": ["In this method it is a semimetal, whose few free carriers depend on how the Fermi level is smeared. Their plasma energy comes out about 0.6 eV (0.9 along b, 0.6 at 6° from a and 0.3 nearly perpendicular to the ab plane), which is too rough to count as a value, and the plasmon gets none either.", "Up to 8 eV, the mean ε₂ of the transitions between bands has local peaks of 17 at 0.7 eV and 20 at 1.9 eV. It is already over 1 at 0.3 eV, the lowest energy that is looked at, so no onset is given.", "At 633 nm, depending on the polarisation, the reflectance runs from 46 to 53%, a contrast of 8 points by the unrounded values.", "The absorption of a small sphere of it in water has no strong, clear peak between 0.5 and 5 eV, but rises to 61 μm² per μm³ by 5 eV. The sphere's plasmon needs ε₁ near −3.5 and a small ε₂.", "From 4.27 eV to 4.42 eV, ε₁ is negative for one polarisation and positive for another. But to count as hyperbolic it has to be larger in size than ε₂ in both, and no such range is 0.05 eV wide. Within that stretch it comes nearest at 4.33 eV, where ε is −0.83 + 12i along b and 0.83 + 12i at 5° from c."]}, "run_times": {"this_property": ["r²SCAN+rVV10 single point with independent-particle optics (12 atoms, 192 k-points, 190 bands, k·p interpolation between the k-points): 65 s on 16 vCPUs (Intel Xeon)."]}}